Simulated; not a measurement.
{"formula": "LaCu3Zn2", "space_group": "P6/mmm", "property": "relaxed structure and formation energy", "method": {"name": "r²SCAN", "program": "dft", "known_error": "On alloys and other crystals with few anions or none in our tests, it missed measured formation enthalpies by 0.05 eV per atom and volumes by 1.5% on average. Its competing phases and elements may have used any of our builds. Put on one zero, their energies agreed within 0.13 meV per atom in nine of ten, but about one magnetic run in fifty ended in another state."}, "notes": ["A learned potential took the relaxation's first steps, and DFT finished it. No distortion of lower symmetry was looked for, except any that an order of spins or orbitals brings, so the crystal may be unstable against one.", "The hull is built from a list of measured and predicted phases of these elements, in the same method. Most of those were relaxed by a learned potential and then loosely by DFT, which in a few left the potential's cell as it was.", "In our tests the cohesive energies of 22 transition metals missed by 0.4 eV per atom on average, and a compound carries its elements' errors in proportion.", "The states at the Fermi level are averaged over about 0.1 eV.", "The formation energy is relative to double hcp La, fcc Cu and hcp Zn."], "structure": {"cell": {"a": 5.335, "c": 4.012}, "sites": [["La", "1a", 0, 0, 0], ["Cu", "3g", 0.5, 0, 0.5], ["Zn", "2c", "1/3", "2/3", 0]], "relaxed_in": "r²SCAN", "before_relaxation": {"source": "a calculated one from the Alexandria database", "space_group": "P6/mmm", "cell": {"a": 5.387, "c": 4.057}, "sites": [["La", "1a", 0, 0, 0], ["Cu", "3g", 0.5, 0, 0.5], ["Zn", "2c", "1/3", "2/3", 0]]}}, "values": {"formation_energy_eV_per_atom": -0.221, "energy_above_hull_meV_per_atom": 34, "cohesive_energy_eV_per_atom": 3.31, "band_gap_eV": 0.0, "states_at_fermi_level_per_eV_per_atom": 0.52, "unenhanced_sommerfeld_coefficient_mJ_per_K2_per_mol_of_atoms": 1.23, "density_g_per_cm3": 7.73, "volume_Å3_per_atom": 16.48, "magnetic_order": "none", "dimensions_of_bonding": 3, "is_polar": false, "nearest_neighbours_Å": {"Cu–Zn": 2.53, "La–Zn": 3.08}, "neighbours": {"La": "6 Zn at 3.08 Å, 12 Cu at 3.34 Å and 2 La at 4.01 Å", "Cu": "4 Zn at 2.53 Å, 4 Cu at 2.67 Å and 4 La at 3.34 Å [icosahedron]", "Zn": "6 Cu at 2.53 Å, 3 La at 3.08 Å and 3 Zn at 3.08 Å"}, "lowest_mixture_of_other_formulas": [{"formula": "La2Cu5Zn5", "space_group": "Pmmm", "share_of_atoms": 0.714, "formation_energy_eV_per_atom": -0.285, "structure_is_from": "Alexandria"}, {"formula": "LaCu5Zn", "space_group": "Pnma", "share_of_atoms": 0.25, "formation_energy_eV_per_atom": -0.18, "structure_is_from": "Alexandria"}, {"formula": "LaCu2", "space_group": "P6/mmm", "share_of_atoms": 0.036, "formation_energy_eV_per_atom": -0.195, "structure_is_from": "the Materials Project"}], "energy_above_that_mixture_meV_per_atom": 34}, "notes_on_the_results": {"notes": ["Another structure of this formula, one built by analogy with a form of LaCu₃Al₂, in space group Cmmm, lies 34 meV per atom below the crystal. That structure has a formation energy of −0.255 eV per atom and 16.4 Å³ per atom, and is listed with 6 atoms in its primitive cell. On its own mesh of k-points, that structure's gap is zero in r²SCAN.", "No lower state came from starting with parallel or opposed spins."]}, "run_times": {"relaxation_and_ground_state": ["The learned potential PET-MAD, first guess at the structure, which DFT may not use (6 atoms): 12 s on 4 vCPUs (AMD EPYC).", "r²SCAN single point, 10 runs: from 8 s (6 atoms, 441 k-points, light settings) to 24 s (12 atoms, 245 k-points, spin-polarised, light settings) on 4 vCPUs (Intel Xeon), summing to 2.3 min.", "r²SCAN single point, 2 runs (12 atoms, spin-polarised, light settings): 8 s (240 k-points) and 14 s (216 k-points) on 16 vCPUs.", "r²SCAN relaxation (6 atoms, 441 k-points, 5 steps): 13 s on 4 vCPUs (Intel Xeon).", "r²SCAN relaxation (6 atoms, 1,200 k-points, 4 steps): 4 s on 16 vCPUs (AMD EPYC).", "r²SCAN single point with band energies (6 atoms, 640 k-points, bands at 171 k-points): 23 s on 4 vCPUs (Intel Xeon).", "Together these used 19 vCPU-minutes."]}}